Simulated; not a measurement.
{"series": "Ions by the loss of H from Si2Hₙ, in the gas", "what_changes": "the number and places of the hydrogens", "about": "These values are gathered from the members' own records, and the series may have further members that aren't given here. A pair of members is compared in the methods that have both. The methods disagree on it if two put it in opposite orders, each by more than any stated margin, and it's otherwise too close to tell if one is within that margin. Signs are counted likewise. A percentage is null where the mean size is within the margin. Agreement between methods doesn't show that they're right.", "quantities": [{"quantity": "the threshold at 0 K of dissociative attachment, with the electron on what is lost, in eV", "methods_and_checks": ["A threshold is the least energy that an electron has to bring for the parts at rest, with no barrier or resonance calculated, and a negative one means that the step gives out energy. Single points in PySCF, in a triple-zeta basis with diffuse functions (quadruple zeta for CCSD(T)), on ωB97X-D3(BJ) structures, with a shared spin–orbit shift and, unless the value is vertical, zero-point energy. A member may never have been made. Each ion has the lowest form that any start reached. Other isomers weren't searched for, and may lie lower. Thresholds of attachment aren't checked against measurements."], "members": [{"member": "e⁻ + Si2H3 → SiH2Si + H⁻", "ωB97M-V": 2.01, "PBE0-D3(BJ)": 2.25, "r²SCAN-D4": 2.25, "B2GP-PLYP-D3(BJ)": 2.21, "CCSD(T)": 1.93}, {"member": "e⁻ + Si2H3 → SiHSiH + H⁻", "ωB97M-V": 1.26, "PBE0-D3(BJ)": 1.56, "r²SCAN-D4": 1.58, "B2GP-PLYP-D3(BJ)": 1.65, "CCSD(T)": 1.39}, {"member": "e⁻ + Si2H4 → Si2H3 + H⁻", "ωB97M-V": 2.51, "PBE0-D3(BJ)": 2.65, "r²SCAN-D4": 2.63, "B2GP-PLYP-D3(BJ)": 2.81, "CCSD(T)": 2.72}, {"member": "e⁻ + SiH3SiH → Si(SiH3) + H⁻", "ωB97M-V": 2.47, "PBE0-D3(BJ)": 2.46, "r²SCAN-D4": 2.39, "B2GP-PLYP-D3(BJ)": 2.59, "CCSD(T)": 2.47}, {"member": "e⁻ + Si2H5 → SiH3SiH + H⁻", "ωB97M-V": 2.15, "PBE0-D3(BJ)": 2.52, "r²SCAN-D4": 2.6, "B2GP-PLYP-D3(BJ)": 2.53, "CCSD(T)": 2.29}, {"member": "e⁻ + Si2H6 → Si2H5 + H⁻", "ωB97M-V": 3.03, "PBE0-D3(BJ)": 3.0, "r²SCAN-D4": 2.91, "B2GP-PLYP-D3(BJ)": 3.18, "CCSD(T)": 3.05}], "agreement": {"margin": 0.05, "all methods": {"on_each_member's_sign": {"agree": 6, "disagree": 0}, "on_each_pair's_order": {"agree": 12, "disagree": 1, "too_close_to_tell": 2}}, "PBE0-D3(BJ) against ωB97M-V": {"on_each_member's_sign": {"agree": 6, "disagree": 0}, "on_each_pair's_order": {"agree": 13, "disagree": 1, "too_close_to_tell": 1}, "mean_difference": 0.168, "mean_absolute_difference_as_percent_of_the_mean_size": 8.1, "mean_absolute_difference_in_changes_between_members_as_percent_of_their_mean_size": 28.4}, "r²SCAN-D4 against ωB97M-V": {"on_each_member's_sign": {"agree": 6, "disagree": 0}, "on_each_pair's_order": {"agree": 12, "disagree": 1, "too_close_to_tell": 2}, "mean_difference": 0.155, "mean_absolute_difference_as_percent_of_the_mean_size": 9.9, "mean_absolute_difference_in_changes_between_members_as_percent_of_their_mean_size": 39.1}, "B2GP-PLYP-D3(BJ) against ωB97M-V": {"on_each_member's_sign": {"agree": 6, "disagree": 0}, "on_each_pair's_order": {"agree": 14, "disagree": 0, "too_close_to_tell": 1}, "mean_difference": 0.257, "mean_absolute_difference_as_percent_of_the_mean_size": 11.5, "mean_absolute_difference_in_changes_between_members_as_percent_of_their_mean_size": 20.1}, "CCSD(T) against ωB97M-V": {"on_each_member's_sign": {"agree": 6, "disagree": 0}, "on_each_pair's_order": {"agree": 14, "disagree": 0, "too_close_to_tell": 1}, "mean_difference": 0.07, "mean_absolute_difference_as_percent_of_the_mean_size": 4.3, "mean_absolute_difference_in_changes_between_members_as_percent_of_their_mean_size": 18.6}}}, {"quantity": "the threshold at 0 K of dissociative ionisation, in eV", "methods_and_checks": ["A threshold is the least energy that an electron has to bring for the parts at rest, with no barrier or resonance calculated, and a negative one means that the step gives out energy. Single points in PySCF, in a triple-zeta basis with diffuse functions (quadruple zeta for CCSD(T)), on ωB97X-D3(BJ) structures, with a shared spin–orbit shift and, unless the value is vertical, zero-point energy. A member may never have been made. Each ion has the lowest form that any start reached. Other isomers weren't searched for, and may lie lower. The check that follows covers only the members that are marked as within it. On 16 measured thresholds of dissociative ionisation (of halomethanes, three hydrides and three carbonyls), ωB97M-V is off by a mean of 0.25 eV (2.1%), which passes the limit of 3% that was set beforehand, as do its trends."], "members": [{"member": "e⁻ + Si2H3 → SiH2Si⁺ + H + 2 e⁻", "ωB97M-V": 10.46, "PBE0-D3(BJ)": 10.57, "r²SCAN-D4": 10.7, "B2GP-PLYP-D3(BJ)": 10.43, "CCSD(T)": 10.58}, {"member": "e⁻ + Si2H3 → SiHSiH⁺ + H + 2 e⁻", "ωB97M-V": 10.05, "PBE0-D3(BJ)": 10.15, "r²SCAN-D4": 10.25, "B2GP-PLYP-D3(BJ)": 10.17, "CCSD(T)": 10.27}, {"member": "e⁻ + Si2H4 → Si2H3⁺ + H + 2 e⁻", "ωB97M-V": 10.6, "PBE0-D3(BJ)": 10.81, "r²SCAN-D4": 11.0, "B2GP-PLYP-D3(BJ)": 10.76, "CCSD(T)": 10.9}, {"member": "e⁻ + SiH3SiH → Si(SiH3)⁺ + H + 2 e⁻", "ωB97M-V": 10.72, "PBE0-D3(BJ)": 10.81, "r²SCAN-D4": 10.95, "B2GP-PLYP-D3(BJ)": 10.7, "CCSD(T)": 10.84}, {"member": "e⁻ + Si2H5 → SiH3SiH⁺ + H + 2 e⁻", "ωB97M-V": 11.16, "PBE0-D3(BJ)": 11.25, "r²SCAN-D4": 11.38, "B2GP-PLYP-D3(BJ)": 11.16, "CCSD(T)": 11.32}, {"member": "e⁻ + Si2H6 → Si2H5⁺ + H + 2 e⁻", "ωB97M-V": 11.3, "PBE0-D3(BJ)": 11.32, "r²SCAN-D4": 11.43, "B2GP-PLYP-D3(BJ)": 11.24, "CCSD(T)": 11.4}], "agreement": {"margin": 0.05, "all methods": {"on_each_member's_sign": {"agree": 6, "disagree": 0}, "on_each_pair's_order": {"agree": 13, "disagree": 1, "too_close_to_tell": 1}}, "PBE0-D3(BJ) against ωB97M-V": {"on_each_member's_sign": {"agree": 6, "disagree": 0}, "on_each_pair's_order": {"agree": 14, "disagree": 0, "too_close_to_tell": 1}, "mean_difference": 0.103, "mean_absolute_difference_as_percent_of_the_mean_size": 1.0, "mean_absolute_difference_in_changes_between_members_as_percent_of_their_mean_size": 12.0}, "r²SCAN-D4 against ωB97M-V": {"on_each_member's_sign": {"agree": 6, "disagree": 0}, "on_each_pair's_order": {"agree": 13, "disagree": 0, "too_close_to_tell": 2}, "mean_difference": 0.237, "mean_absolute_difference_as_percent_of_the_mean_size": 2.2, "mean_absolute_difference_in_changes_between_members_as_percent_of_their_mean_size": 17.5}, "B2GP-PLYP-D3(BJ) against ωB97M-V": {"on_each_member's_sign": {"agree": 6, "disagree": 0}, "on_each_pair's_order": {"agree": 14, "disagree": 1}, "mean_difference": 0.0283, "mean_absolute_difference_as_percent_of_the_mean_size": 0.6, "mean_absolute_difference_in_changes_between_members_as_percent_of_their_mean_size": 18.5}, "CCSD(T) against ωB97M-V": {"on_each_member's_sign": {"agree": 6, "disagree": 0}, "on_each_pair's_order": {"agree": 14, "disagree": 1}, "mean_difference": 0.17, "mean_absolute_difference_as_percent_of_the_mean_size": 1.6, "mean_absolute_difference_in_changes_between_members_as_percent_of_their_mean_size": 15.8}}}, {"quantity": "the threshold at 0 K of dissociative attachment, with the electron on what remains, in eV", "methods_and_checks": ["A threshold is the least energy that an electron has to bring for the parts at rest, with no barrier or resonance calculated, and a negative one means that the step gives out energy. Single points in PySCF, in a triple-zeta basis with diffuse functions (quadruple zeta for CCSD(T)), on ωB97X-D3(BJ) structures, with a shared spin–orbit shift and, unless the value is vertical, zero-point energy. A member may never have been made. Each ion has the lowest form that any start reached. Other isomers weren't searched for, and may lie lower. Thresholds of attachment aren't checked against measurements."], "members": [{"member": "e⁻ + Si2H3 → SiH2Si⁻ + H", "ωB97M-V": 1.11, "PBE0-D3(BJ)": 0.9, "r²SCAN-D4": 0.86, "B2GP-PLYP-D3(BJ)": 0.98, "CCSD(T)": 0.87}, {"member": "e⁻ + Si2H3 → SiHSiH⁻ + H", "ωB97M-V": 1.29, "PBE0-D3(BJ)": 1.04, "r²SCAN-D4": 0.99, "B2GP-PLYP-D3(BJ)": 1.11, "CCSD(T)": 1.01}, {"member": "e⁻ + Si2H4 → Si2H3⁻ + H", "ωB97M-V": 1.19, "PBE0-D3(BJ)": 1.12, "r²SCAN-D4": 1.15, "B2GP-PLYP-D3(BJ)": 1.22, "CCSD(T)": 1.18}, {"member": "e⁻ + SiH3SiH → Si(SiH3)⁻ + H", "ωB97M-V": 1.59, "PBE0-D3(BJ)": 1.2, "r²SCAN-D4": 1.11, "B2GP-PLYP-D3(BJ)": 1.43, "CCSD(T)": 1.44}, {"member": "e⁻ + Si2H5 → SiH3SiH⁻ + H", "ωB97M-V": 1.38, "PBE0-D3(BJ)": 1.34, "r²SCAN-D4": 1.38, "B2GP-PLYP-D3(BJ)": 1.47, "CCSD(T)": 1.4}, {"member": "e⁻ + Si2H6 → Si2H5⁻ + H", "ωB97M-V": 1.91, "PBE0-D3(BJ)": 1.84, "r²SCAN-D4": 1.87, "B2GP-PLYP-D3(BJ)": 2.01, "CCSD(T)": 1.95}], "agreement": {"margin": 0.05, "all methods": {"on_each_member's_sign": {"agree": 6, "disagree": 0}, "on_each_pair's_order": {"agree": 12, "disagree": 2, "too_close_to_tell": 1}}, "PBE0-D3(BJ) against ωB97M-V": {"on_each_member's_sign": {"agree": 6, "disagree": 0}, "on_each_pair's_order": {"agree": 13, "disagree": 2}, "mean_difference": -0.172, "mean_absolute_difference_as_percent_of_the_mean_size": 12.2, "mean_absolute_difference_in_changes_between_members_as_percent_of_their_mean_size": 45.9}, "r²SCAN-D4 against ωB97M-V": {"on_each_member's_sign": {"agree": 6, "disagree": 0}, "on_each_pair's_order": {"agree": 12, "disagree": 2, "too_close_to_tell": 1}, "mean_difference": -0.185, "mean_absolute_difference_as_percent_of_the_mean_size": 13.1, "mean_absolute_difference_in_changes_between_members_as_percent_of_their_mean_size": 64.1}, "B2GP-PLYP-D3(BJ) against ωB97M-V": {"on_each_member's_sign": {"agree": 6, "disagree": 0}, "on_each_pair's_order": {"agree": 13, "disagree": 1, "too_close_to_tell": 1}, "mean_difference": -0.0417, "mean_absolute_difference_as_percent_of_the_mean_size": 8.1, "mean_absolute_difference_in_changes_between_members_as_percent_of_their_mean_size": 43.7}, "CCSD(T) against ωB97M-V": {"on_each_member's_sign": {"agree": 6, "disagree": 0}, "on_each_pair's_order": {"agree": 13, "disagree": 1, "too_close_to_tell": 1}, "mean_difference": -0.103, "mean_absolute_difference_as_percent_of_the_mean_size": 8.7, "mean_absolute_difference_in_changes_between_members_as_percent_of_their_mean_size": 47.6}}}]}